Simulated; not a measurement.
{"formula": "CaY2AlN", "space_group": "P4/mmm", "property": "relaxed structure and formation energy", "method": {"name": "r²SCAN", "program": "dft", "known_error": "On compounds other than oxides and halides in our tests, it missed measured formation enthalpies by 0.06 eV per atom and volumes by 1.6% on average. Its competing phases and elements may have used any of our builds. Put on one zero, their energies agreed within 0.13 meV per atom in nine of ten, but about one magnetic run in fifty ended in another state."}, "notes": ["A learned potential took the relaxation's first steps, and DFT finished it. No distortion of lower symmetry was looked for, except any that an order of spins or orbitals brings, so the crystal may be unstable against one.", "The hull is built from a list of measured and predicted phases of these elements, in the same method. Most of those were relaxed by a learned potential and then loosely by DFT, which in a few left the potential's cell as it was.", "In our tests the cohesive energies of 22 transition metals missed by 0.4 eV per atom on average, and a compound carries its elements' errors in proportion.", "The formation energy is relative to fcc Ca, hcp Y (ferromagnetic in r²SCAN, unlike the real metal; the moments lower that metal by about 40 meV per Y atom), fcc Al and N₂ molecules.", "Our list of phases has no other structure of this formula, so none was compared."], "caution": "Some of these results are doubtful; see the notes after them.", "values": {"formation_energy_eV_per_atom": -0.957, "energy_above_hull_meV_per_atom": 35, "cohesive_energy_eV_per_atom": 4.7, "band_gap_eV": 0.0, "states_at_fermi_level_per_eV_per_atom": 0.11, "unenhanced_sommerfeld_coefficient_mJ_per_K2_per_mol_of_atoms": 0.25, "density_g_per_cm3": 3.89, "volume_Å3_per_atom": 22.08, "magnetic_order": "none", "dimensions_of_bonding": 3, "is_polar": false, "nearest_neighbours_Å": {"Ca–N": 2.4, "Y–N": 2.4, "Y–Al": 3.39}, "neighbours": {"Ca": "2 N at 2.40 Å (180° apart), 8 Y at 3.39 Å and 4 Al at 3.39 Å", "Y": "2 N at 2.40 Å (180° apart), 4 Ca at 3.39 Å, 4 Al at 3.39 Å and 4 Y at 3.39 Å", "Al": "8 Y at 3.39 Å and 4 Ca at 3.39 Å [cuboctahedron]", "N": "2 Ca at 2.40 Å and 4 Y at 2.40 Å [NCa₂Y₄ octahedron]"}, "lowest_mixture_of_other_formulas": [{"formula": "Y3AlN", "space_group": "Pm-3m", "share_of_atoms": 0.333, "formation_energy_eV_per_atom": -1.059, "structure_is_by_analogy": true}, {"formula": "YN", "space_group": "Fm-3m", "share_of_atoms": 0.267, "formation_energy_eV_per_atom": -1.959, "structure_is_from": "the Materials Project"}, {"formula": "YAl2", "space_group": "Fd-3m", "share_of_atoms": 0.2, "formation_energy_eV_per_atom": -0.581, "structure_is_from": "the Materials Project"}, {"formula": "Ca", "share_of_atoms": 0.2}], "energy_above_that_mixture_meV_per_atom": 35}, "structure": {"cell": {"a": 4.799, "c": 4.794}, "sites": [["Ca", "1a", 0, 0, 0], ["Y", "2e", 0, 0.5, 0.5], ["Al", "1c", 0.5, 0.5, 0], ["N", "1b", 0, 0, 0.5]], "relaxed_in": "r²SCAN", "before_relaxation": {"source": "a calculated one from the Alexandria database", "space_group": "P4/mmm", "cell": {"a": 4.815, "c": 4.814}, "sites": [["Ca", "1a", 0, 0, 0], ["Y", "2e", 0, 0.5, 0.5], ["Al", "1c", 0.5, 0.5, 0], ["N", "1b", 0, 0, 0.5]]}}, "notes_on_the_results": {"notes": ["The states at the Fermi level are averaged over about 0.1 eV. Its bands overlap so little that this average may be what gives it most of them, so they and the Sommerfeld coefficient are only rough.", "No lower state came from starting with parallel spins.", "It has no gap, as the valence and conduction bands overlap, by at least 0.15 eV.", "Its bands, in r²SCAN, touch or overlap only slightly, and that functional can close a real gap."]}, "run_times": {"relaxation_and_ground_state": ["The learned potential PET-MAD, first guess at the structure, which DFT may not use (5 atoms): 12 s on 4 vCPUs (AMD EPYC).", "r²SCAN single point, 5 runs (5 atoms): from 5 s (288 k-points, light settings) to 8 s (288 k-points, spin-polarised, light settings) on 4 vCPUs (AMD EPYC), summing to 34 s.", "r²SCAN relaxation (5 atoms, 320 k-points, 5 steps): 11 s on 4 vCPUs (AMD EPYC).", "r²SCAN single point with band energies, 3 runs (5 atoms, 392 k-points): from 8 s (bands at 41 k-points) to 12 s (bands at 195 k-points) on 4 vCPUs (AMD EPYC), summing to 28 s.", "r²SCAN single point with band energies (5 atoms, 392 k-points, bands at 599 k-points): 5 s on 16 vCPUs (AMD EPYC).", "Together these used 7.0 vCPU-minutes."]}}